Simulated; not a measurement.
{"reaction": "[Fe(C₃H₂O₄)₂(H₂O)₂]⁻ + C₃H₂O₄²⁻ ⇌ [Fe(C₃H₂O₄)₃]³⁻ + 2 H₂O", "what": "Binding of C₃H₂O₄²⁻, to give Fe(III) with 3 × malonate, at a net charge of −3", "ligand": {"name": "malonate", "as_a_neutral_molecule": "C₃H₄O₄", "SMILES_without_its_movable_protons,_and_with_its_donors_numbered": "[O-:1]C(=[O:2])CC([O-:3])=[O:4]"}, "about": "An equilibrium in water at 25 °C and infinite dilution, of the sort that decides what wet etches, cleans and polishes dissolve and keep in solution. A complex here has one central atom, and is given in its lowest form found, with whatever number of bound waters that has. Ions and ligands are crossed to fill series, so many of these species would really precipitate, polymerise or react further, or form too slowly to be seen, and none of that is considered.", "series": ["Binding of C₃H₂O₄²⁻, to give M(III) with 3 × malonate, at a net charge of −3", "Binding of L, with a charge of −2, to give Fe(III) with 3 × L, at a net charge of −3", "Binding of C₃H₂O₄²⁻, to give Fe(III) with n × malonate, at a net charge of +3 − 2n"], "method": {"solvent": "There are two models of the water, both inside a continuum. The fuller one gives each solute 12 explicit outer waters, beyond any that are bound to its centre. The other has no outer waters. The continuum has no hydrogen bonds, and hydrates small or highly charged ions too weakly, so without outer waters a reaction that neutralises charge is often too favourable by many powers of ten.", "structures": "The learned potential OrbMol-v2, with a cheap continuum and corrections from DFT, searched the number of bound waters, the donors, the protons' places, the shape and the conformation. The lowest forms were then relaxed in B3LYP-D4 by PySCF, in C-PCM water with SMD's radii, with def2-SVP on H to F, def2-TZVP on heavier atoms (less the main groups' f functions), and diffuse functions on N, chalcogens and halogens. They were ranked by their free energy in ωB97M-V, the main method, less 8 kJ/mol for each bound water, which is our estimate of its gain from outer waters. The lowest was given outer waters, as were any close second and any likely form with one or two more bound waters, which may last only among outer ones. The lowest of those was then taken, by that method and the potential's vibrations, or by DFT's own where those were in doubt. It's used in every method. The model with no outer waters uses the form from which that cluster was begun, which needn't be its own lowest. Except under its clusters, a species is described below as it is with no outer waters.", "outer_waters": "The learned potential searched about 250 arrangements of the outer waters on that form, and B3LYP-D4 relaxed the whole of the likeliest cluster in which the solute keeps its protons and ligands. Its vibrations are from one-sided differences of DFT's forces, less the potential's estimate of their anharmonic error. A solute X has the chemical potential of X(H₂O)₁₂, less that of (H₂O)₁₂ at a twelfth of the liquid's concentration. One minimum so stands for the liquid's many arrangements. Bound waters may come off as it relaxes, which leaves more than 12 outer ones, and those further ones are subtracted at water's own chemical potential. The solute's conformation isn't searched again among the waters, so it may keep an inner hydrogen bond that they would really open. A free ligand, or an ion with only water's ligands, usually has the mean of two or three independent searches. Any CCSD(T) value with outer waters is ωB97M-V's, plus what CCSD(T) changes in the reaction without them, in which each proton is for this counted as H₃O⁺ less H₂O. There is none if a species has another form among the waters.", "free_energies": "All methods share the terms for nuclear motion: a rigid rotor with B3LYP-D4's unscaled harmonic vibrations, from differences of its forces, with Grimme's free-rotor entropy for modes under about 100 cm⁻¹. Small imaginary wavenumbers, which waters' nearly free turns often give, count as real. The terms include the spin's multiplicity and the symmetry number, which for a complex and its clusters is that of its donors on the nearest ideal polyhedron, halved if it's chiral and its ligand isn't. A linear complex has the whole molecule's, if that is larger. Other forms, conformers and orbital degeneracy aren't counted. Solutes are at 1 mol/L, and water is the pure liquid.", "stand_ins": "So it searched again, with a closed-shell element standing in for the centre, for the forms and outer waters of [Fe(C₃H₂O₄)₂(H₂O)₂]⁻, and for the forms and outer waters of [Fe(C₃H₂O₄)₃]³⁻. DFT relaxed both results with the real element, and the second was taken if it was clearly lower or a new form.", "energies": "Final energies are single points by PySCF, in the def2-TZVPD basis with density fitting, in SMD's continuum of water at 25 °C, with SMD18's radii for Br and I and at least 2 Å for each metal. Elements past Kr have def2's scalar-relativistic core potentials, and there is no other relativity, no spin–orbit coupling and no counterpoise correction. The second continuum is C-PCM, with 1.2 times the van der Waals radii (1.32 Å for H, and at least 2.4 Å for metals) and no surface tensions. The values in a vacuum are on the same structures. There most ions with two or more negative charges don't bind their last electrons, which only the basis holds in. Open shells are unrestricted. Several fillings of the centre's open shell were tried where its levels lie close.", "water": "With outer waters, a water molecule's chemical potential is the step from (H₂O)₁₂ to (H₂O)₁₃, by the means of about 16 searches of each. Without them, it's that of one molecule in the continuum, at 55.34 mol/L.", "properties": "Charges, spins and Wiberg's bond orders are of ωB97M-V's orbitals in SMD, in intrinsic atomic orbitals that are built on the free atoms' Hartree–Fock orbitals. The frontier levels are that calculation's too, where the lowest empty one is often a diffuse state, and the dipole is about the centre of mass.", "tests": "Of 464 species that were searched again with twice the starts, 13 came out over 14 kJ/mol lower with outer waters, which is 2.5 powers of ten in a constant, and 13 as much higher. The largest fall was 25 kJ/mol. Of 925 searches of outer waters on ions that had several, 1 ended over 25 kJ/mol above their middle one, or the lower of two. Such a stray is left out, but wouldn't be noticed in a complex with a ligand, which nearly always has only one. In 189 reactions with no outer waters, ωB97M-V/def2-QZVPPD was 2.9 kJ/mol from the main method on average (4.2% of their free energies' mean size). In 189 reactions with no outer waters, ωB97M-V by Psi4 was 0.9 kJ/mol from the main method on average (1.3% of their free energies' mean size).", "runs": "The runs below include those on rival forms, whose warnings needn't apply to the forms that are used."}, "results": [{"model": "with 12 outer waters", "equation": "[Fe(C₃H₂O₄)₂(H₂O)₂]⁻ + C₃H₂O₄²⁻ ⇌ [Fe(C₃H₂O₄)₃]³⁻ + 2 H₂O", "known_error": "Against 553 binding constants that were measured, or follow from measured constants, ωB97M-V's values with 12 outer waters were 2.5 powers of ten off on average (50% of their mean size), with a mean error of +1.8. The other methods' average misses were: PBE0-D3(BJ) 3.3, r²SCAN-D4 2.9, CCSD(T) 2.5 (on 131). Between like-charged cases that differ only in the ion or the ligand, the 2741 changes were off by 67% of their measured mean size, and 92% of the 1754 of a power of ten or more had the right sign. Within one oxidation state, the 2708 changes were off by 67% of their measured mean size, and 92% of the 1736 of a power of ten or more had the right sign. The check of ωB97M-V, whose marks were 2 powers of ten, 50% and 85%, was missed. For the 172 with a ligand that we class, like this one, as binding by two donors, the mean error was +2.3, with a standard deviation of 1.8. For the 3 with this case's charges, the mean error was +1.6. For the 19 with this ion, the mean error was +2.4, with a standard deviation of 4.2. For the 6 with this ligand, the mean error was +1.2, with a standard deviation of 2.1.", "scatter": "Independent searches of one solute's outer waters scatter by about 6 kJ/mol, which here is a standard deviation of about 1.5 in the value.", "log₁₀ K of binding": {"ωB97M-V": 0.6, "PBE0-D3(BJ)": 1.0, "r²SCAN-D4": 0.1}, "agreement": "The 3 methods agree in sign, and span 0.9. They share the structures and the model of the water, whose errors aren't in that spread."}, {"model": "with no outer waters", "equation": "[Fe(C₃H₂O₄)₂(H₂O)₂]⁻ + C₃H₂O₄²⁻ ⇌ [Fe(C₃H₂O₄)₃]³⁻ + 2 H₂O", "known_error": "Against 553 binding constants that were measured, or follow from measured constants, ωB97M-V's values with no outer waters were 9.3 powers of ten off on average (185% of their mean size), with a mean error of +9.3. The other methods' average misses were: PBE0-D3(BJ) 10.0, r²SCAN-D4 10.1, LC-ωPBE-D3(BJ) 10.4, CCSD(T) 9.1 (on 188). Between like-charged cases that differ only in the ion or the ligand, the 2741 changes were off by 121% of their measured mean size, and 93% of the 1754 of a power of ten or more had the right sign. Within one oxidation state, the 2708 changes were off by 120% of their measured mean size, and 93% of the 1736 of a power of ten or more had the right sign. The check of ωB97M-V, whose marks were 2 powers of ten, 50% and 85%, was missed. For the 172 with a ligand that we class, like this one, as binding by two donors, the mean error was +9.8, with a standard deviation of 4.6. For the 3 with this case's charges, the mean error was +9.1. For the 19 with this ion, the mean error was +18.2, with a standard deviation of 9.7. For the 6 with this ligand, the mean error was +11.8, with a standard deviation of 3.9.", "log₁₀ K of binding": {"ωB97M-V": 12.9, "PBE0-D3(BJ)": 12.6, "r²SCAN-D4": 12.9, "LC-ωPBE-D3(BJ)": 12.9}, "agreement": "The 4 methods agree in sign, and span 0.3, or 2% of ωB97M-V's value. They share the structures and the model of the water, whose errors aren't in that spread.", "in_another_continuum": {"ωB97M-V in C-PCM": 17.4}}], "free_energy's_parts_kJ_per_mol": {"ωB97M-V energy in a vacuum": 96.2, "ωB97M-V SMD solvation": -171.4, "B3LYP-D4 nuclear motion, with spin and symmetry": 1.8, "total with no outer waters": -73.5, "ωB97M-V change to the model with outer waters": 70.1, "total with 12 outer waters": -3.4}, "species": [{"species": "[Fe(C₃H₂O₄)₂(H₂O)₂]⁻", "spin": "sextet", "spins_tried": ["sextet"], "ωB97M-V_⟨S²⟩": 8.755, "coordination_number": 6, "shape": "octahedral", "opposite_each_other": ["H₂O and carboxyl O of C₃H₂O₄", "H₂O and carboxyl O of C₃H₂O₄", "carboxyl O of C₃H₂O₄ and carboxyl O of C₃H₂O₄"], "bonds_to_the_centre": [{"donor": "carboxyl O of C₃H₂O₄", "B3LYP-D4_lengths_Å": [1.971, 1.972, 1.977, 1.98], "ωB97M-V_bond_orders": [0.35, 0.35, 0.32, 0.31]}, {"donor": "H₂O", "B3LYP-D4_lengths_Å": [2.161, 2.164], "ωB97M-V_bond_orders": [0.17, 0.17]}], "ωB97M-V_charges_e": {"Fe": 1.91, "C₃H₂O₄, on average": -1.56, "H₂O, on average": 0.1}, "ωB97M-V_spin_on_the_centre": 4.33, "most_positive_proton": {"on": "O", "ωB97M-V_charge_e": 0.438, "B3LYP-D4_bond_length_Å": 0.972}, "ωB97M-V_levels_eV": {"highest filled": -9.901, "lowest empty": -1.08}, "ωB97M-V_dipole_D": 14.38, "ωB97M-V_SMD_solvation_energy_kJ_per_mol": -364.6, "B3LYP-D4_zero_point_energy_kJ_per_mol": 414.6, "symmetry_number": 1.0, "searched": {"relaxations by the learned potential": 1848, "constitutions ranked by DFT": 172, "forms that DFT began to relax": 22}, "other_forms": [{"form": "[Fe(C₃H₂O₄)₂(H₂O)]⁻", "spin": "sextet", "shape": "trigonal bipyramidal", "donors": {"carboxyl O of C₃H₂O₄": 4, "H₂O": 1}, "free_energy_above_it_with_no_outer_waters_kJ_per_mol": {"ωB97M-V": 19.1, "PBE0-D3(BJ)": 12.0, "r²SCAN-D4": 14.9, "LC-ωPBE-D3(BJ)": 11.9}}, {"form": "[Fe(C₃H₂O₄)₂(H₂O)₃]⁻", "spin": "sextet", "shape": "octahedral", "donors": {"carboxyl O of C₃H₂O₄": 3, "H₂O": 3}, "free_energy_above_it_with_no_outer_waters_kJ_per_mol": {"ωB97M-V": 37.0, "PBE0-D3(BJ)": 35.5, "r²SCAN-D4": 30.7, "LC-ωPBE-D3(BJ)": 41.4}}], "its_clusters_with_outer_waters": [{"hydrogen_bonds_given_to_the_outer_waters": 4, "hydrogen_bonds_taken_from_them": 7, "ωB97M-V_charge_on_them_e": -0.09, "B3LYP-D4_bonds_to_the_centre_Å": {"carboxyl O of C₃H₂O₄": [1.976, 1.982, 2.023, 2.025], "H₂O": [2.071, 2.073]}, "ωB97M-V_chemical_potential_less_that_with_no_outer_waters_kJ_per_mol": -47.5}]}, {"species": "C₃H₂O₄²⁻", "spin": "singlet", "ωB97M-V_most_negative_donor's_charge_e": -0.79, "ωB97M-V_levels_eV": {"highest filled": -9.178, "lowest empty": 1.145}, "ωB97M-V_dipole_D": 4.65, "ωB97M-V_SMD_solvation_energy_kJ_per_mol": -908.0, "B3LYP-D4_zero_point_energy_kJ_per_mol": 134.9, "symmetry_number": 1, "searched": {"relaxations by the learned potential": 176, "constitutions ranked by DFT": 1, "forms that DFT began to relax": 2}, "its_clusters_with_outer_waters": [{"hydrogen_bonds_given_to_the_outer_waters": 0, "hydrogen_bonds_taken_from_them": 9, "ωB97M-V_charge_on_them_e": -0.65, "ωB97M-V_chemical_potential_less_that_with_no_outer_waters_kJ_per_mol": -29.5}, {"hydrogen_bonds_given_to_the_outer_waters": 0, "hydrogen_bonds_taken_from_them": 9, "ωB97M-V_charge_on_them_e": -0.65, "ωB97M-V_chemical_potential_less_that_with_no_outer_waters_kJ_per_mol": -34.2}, {"hydrogen_bonds_given_to_the_outer_waters": 0, "hydrogen_bonds_taken_from_them": 9, "ωB97M-V_charge_on_them_e": -0.63, "ωB97M-V_chemical_potential_less_that_with_no_outer_waters_kJ_per_mol": -34.3}]}, {"species": "[Fe(C₃H₂O₄)₃]³⁻", "spin": "sextet", "spins_tried": ["sextet"], "ωB97M-V_⟨S²⟩": 8.755, "coordination_number": 6, "shape": "octahedral", "bonds_to_the_centre": [{"donor": "carboxyl O of C₃H₂O₄", "B3LYP-D4_lengths_Å": [2.019, 2.021, 2.021, 2.023, 2.028, 2.03], "ωB97M-V_bond_orders": [0.28, 0.28, 0.28, 0.28, 0.27, 0.27]}], "ωB97M-V_charges_e": {"Fe": 1.9, "C₃H₂O₄, on average": -1.63}, "ωB97M-V_spin_on_the_centre": 4.33, "ωB97M-V_levels_eV": {"highest filled": -9.655, "lowest empty": -0.591}, "ωB97M-V_dipole_D": 4.5, "ωB97M-V_SMD_solvation_energy_kJ_per_mol": -1382.4, "B3LYP-D4_zero_point_energy_kJ_per_mol": 427.2, "symmetry_number": 3.0, "searched": {"relaxations by the learned potential": 792, "constitutions ranked by DFT": 58, "forms that DFT began to relax": 17}, "other_forms": [{"form": "[Fe(C₃H₂O₄)₃(H₂O)]³⁻", "spin": "sextet", "shape": "octahedral", "donors": {"carboxyl O of C₃H₂O₄": 5, "H₂O": 1}, "free_energy_above_it_with_no_outer_waters_kJ_per_mol": {"ωB97M-V": 33.4, "PBE0-D3(BJ)": 29.5, "r²SCAN-D4": 27.8, "LC-ωPBE-D3(BJ)": 34.5}}], "B3LYP-D4_harmonic_wavenumbers_cm⁻¹": "31 34 35 41 42 56 88 92 94 106 127 142 164 176 187 203 205 210 265 274 288 316 318 329 403 405 409 444 445 448 558 561 564 651 652 652 710 711 716 810 810 811 948 950 959 970 970 972 972 973 976 1165 1166 1167 1290 1290 1293 1333 1334 1336 1391 1392 1399 1403 1408 1442 1603 1604 1606 1620 1622 1648 3053 3053 3054 3160 3160 3160", "B3LYP-D4_atoms_Å": "Fe 0.000 0.000 0.000; O -1.808 -0.361 0.829; C -2.102 -0.821 1.995; O -3.268 -1.067 2.343; C -0.963 -1.030 2.988; C 0.273 -1.737 2.443; O 0.751 -1.333 1.317; O 0.796 -2.648 3.103; H -1.334 -1.558 3.873; H -0.635 -0.023 3.300; O 1.842 0.152 -0.838; C 2.189 -0.050 -2.061; O 3.355 0.102 -2.461; C 1.105 -0.460 -3.053; C 0.143 -1.541 -2.573; O -0.382 -1.402 -1.405; O -0.127 -2.495 -3.318; H 1.564 -0.763 -4.000; H 0.497 0.443 -3.237; O 0.460 1.524 1.249; C 0.633 2.770 0.975; O 0.845 3.624 1.850; C 0.607 3.188 -0.492; C -0.559 2.647 -1.313; O -0.861 1.403 -1.184; O -1.157 3.404 -2.094; H 0.641 4.279 -0.569; H 1.524 2.780 -0.951", "its_clusters_with_outer_waters": [{"hydrogen_bonds_given_to_the_outer_waters": 0, "hydrogen_bonds_taken_from_them": 12, "ωB97M-V_charge_on_them_e": -0.75, "B3LYP-D4_bonds_to_the_centre_Å": {"carboxyl O of C₃H₂O₄": [2.007, 2.014, 2.017, 2.022, 2.024, 2.048]}, "ωB97M-V_chemical_potential_less_that_with_no_outer_waters_kJ_per_mol": -28.1}], "the_first_cluster's_B3LYP-D4_atoms_Å": "Fe 0.000 0.000 0.000; O -1.900 -0.146 0.661; C -2.333 -0.613 1.783; O -3.527 -0.899 1.974; C -1.337 -0.781 2.921; C -0.070 -1.548 2.568; O 0.519 -1.274 1.461; O 0.371 -2.394 3.366; H -1.827 -1.249 3.780; H -1.014 0.233 3.213; O 1.910 -0.023 -0.639; C 2.369 -0.312 -1.801; O 3.563 -0.143 -2.107; C 1.408 -0.841 -2.857; C 0.333 -1.799 -2.372; O -0.346 -1.484 -1.328; O 0.115 -2.843 -3.016; H 1.976 -1.294 -3.676; H 0.879 0.041 -3.258; O 0.409 1.573 1.206; C 0.688 2.778 0.883; O 0.789 3.688 1.732; C 0.919 3.090 -0.587; C -0.204 2.607 -1.494; O -0.571 1.381 -1.401; O -0.716 3.404 -2.303; H 1.084 4.161 -0.729; H 1.829 2.546 -0.887; O 4.941 1.366 -0.246; H 4.461 0.812 -0.908; H 5.766 1.616 -0.687; O -3.779 1.830 -0.392; H -3.013 1.277 -0.145; H -3.597 2.146 -1.308; O -5.066 -0.646 -0.296; H -4.819 0.290 -0.471; H -4.593 -0.814 0.555; O -2.105 0.238 -3.539; H -1.498 0.586 -2.853; H -2.570 -0.495 -3.078; O 0.454 6.299 0.935; H -0.161 6.680 1.579; H 0.595 5.370 1.240; O -3.156 -1.794 -1.923; H -3.851 -1.413 -1.330; H -2.309 -1.692 -1.448; O -2.204 -4.351 -2.613; H -1.336 -3.906 -2.734; H -2.775 -3.599 -2.353; O 1.434 -3.527 -5.337; H 0.971 -3.271 -4.505; H 0.934 -4.286 -5.671; O 2.684 -3.646 2.516; H 1.861 -3.196 2.826; H 2.921 -4.248 3.236; O 0.080 2.894 4.295; H 0.279 3.653 4.861; H 0.349 3.180 3.390; O -3.303 2.692 -3.006; H -2.406 3.051 -2.815; H -3.087 1.793 -3.341; O -0.747 6.146 -1.620; H -0.336 6.188 -0.728; H -0.703 5.198 -1.869"}], "run_times": ["a search by a learned potential (OrbMol-v2, with a cheap continuum), with single points by B3LYP-D4 in C-PCM water in PySCF (31 atoms): 1,570 s on 16 vCPUs (AMD EPYC).", "relaxation of the likeliest forms by B3LYP-D4 in C-PCM water, in PySCF, 6 runs (25 to 31 atoms): 468 to 1,956 s each on 16 vCPUs (AMD EPYC, Intel Xeon).", "a search by a learned potential (OrbMol-v2, with a cheap continuum), with single points and forces by B3LYP-D4 in C-PCM water in PySCF, 3 runs (31 to 37 atoms): 1,795 to 3,598 s each on 16 vCPUs (AMD EPYC, Intel Xeon).", "a search by a learned potential (OrbMol-v2, with a cheap continuum and a closed-shell stand-in for the centre), with single points by B3LYP-D4 in C-PCM water in PySCF (31 atoms): 1,044 s on 16 vCPUs (AMD EPYC).", "a search by a learned potential (OrbMol-v2, with a cheap continuum and a closed-shell stand-in for the centre), with single points and forces by B3LYP-D4 in C-PCM water in PySCF, 3 runs (31 to 37 atoms): 1,676 to 3,269 s each on 16 vCPUs (AMD EPYC).", "a search by a learned potential (OrbMol-v2, with a cheap continuum), with single points by B3LYP-D4 in C-PCM water in PySCF, 2 runs (3 to 9 atoms): 18 to 68 s each on 8 vCPUs (AMD EPYC).", "relaxation of the likeliest forms by B3LYP-D4 in C-PCM water, in PySCF, 2 runs (3 to 9 atoms): 17 to 71 s each on 4 vCPUs (AMD EPYC).", "vibrations by B3LYP-D4 in C-PCM water, in PySCF, 2 runs (3 to 9 atoms): 5 to 139 s each on 4 vCPUs (AMD EPYC).", "def2-TZVPD single points in PySCF, in four functionals in SMD water, and in ωB97M-V also in C-PCM and a vacuum, 3 runs (3 to 9 atoms): 11 to 154 s each on 4 vCPUs (AMD EPYC).", "def2-TZVPD single points in PySCF, in four functionals in SMD water, and in ωB97M-V also in C-PCM and a vacuum, 7 runs (22 to 28 atoms): 986 to 2,857 s each on 8 vCPUs (AMD EPYC, Intel Xeon).", "vibrations by B3LYP-D4 in C-PCM water, in PySCF, 5 runs (25 to 31 atoms): 890 to 2,137 s each on 32 vCPUs (AMD EPYC, Intel Xeon).", "vibrations by B3LYP-D4 in C-PCM water, in PySCF (22 atoms): 1,348 s on 16 vCPUs (AMD EPYC).", "a search of outer waters by a learned potential (OrbMol-v2, with a cheap continuum), 5 runs (45 to 64 atoms): 874 to 1,540 s each on 32 vCPUs (AMD EPYC, Intel Xeon).", "relaxation with outer waters by B3LYP-D4 in C-PCM water, in PySCF, 4 runs (61 to 64 atoms): 1,928 to 2,587 s each on 32 vCPUs (AMD EPYC).", "a search of outer waters by a learned potential (OrbMol-v2, with a cheap continuum), with a closed-shell stand-in for the centre, 2 runs (61 to 64 atoms): 1,715 to 1,749 s each on 32 vCPUs (AMD EPYC).", "vibrations with outer waters by B3LYP-D4 in C-PCM water, in PySCF, 17 runs (45 to 64 atoms): 1,426 to 6,122 s each on 32 vCPUs (AMD EPYC, Intel Xeon).", "def2-TZVPD single points in PySCF, in three functionals in SMD water (61 atoms): 1,910 s on 32 vCPUs (AMD EPYC).", "relaxation with outer waters by B3LYP-D4 in C-PCM water, in PySCF, 3 runs (45 atoms): 764 to 1,092 s each on 16 vCPUs (AMD EPYC, Intel Xeon).", "def2-TZVPD single points in PySCF, in three functionals in SMD water, 3 runs (45 atoms): 601 to 664 s each on 16 vCPUs (AMD EPYC).", "relaxation of the likeliest forms by B3LYP-D4 in C-PCM water, in PySCF (34 atoms): 1,565 s on 32 vCPUs (AMD EPYC).", "def2-TZVPD single points in PySCF, in four functionals in SMD water, and in ωB97M-V also in C-PCM and a vacuum, 4 runs (28 to 31 atoms): 1,368 to 1,988 s each on 16 vCPUs (AMD EPYC, Intel Xeon).", "def2-TZVPD single points in PySCF, in three functionals in SMD water (64 atoms): 2,051 s on 60 vCPUs (Intel Xeon)."]}